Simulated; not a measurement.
{"formula": "CuScZrS4", "space_group": "Imma", "property": "phonon spectrum", "method": {"name": "harmonic phonons by finite displacements in r²SCAN", "program": "The DFT code for the forces and phonopy 4.13 for the dynamical matrices, with our own scripts for the force constants, their interpolation and the sums", "known_error": "In our tests on crystals that r²SCAN makes metals without moments, the entropy at 298 K was typically 2% from the measured one and at worst 13% too low (13 crystals), the highest optical frequency at Γ, without any longitudinal shift, typically 4% and at worst 14% (14), and the zone's boundary wasn't tested. Those tests had phonopy's usual interpolation, and not this one, which hasn't been tested against measurement. It's least sure for the softest sound waves, which it can make too stiff or too soft, and so for the displacements, above all in layers, chains or molecules."}, "notes": ["The force constants are from frozen waves at 5 distinct wavevectors, on a superlattice that is at least 14 Å across.", "The electrons are smeared by 0.15 eV, which weakens any anomaly that comes from the Fermi surface.", "The sums over the modes are given whether or not the crystal survives to each temperature, and leave out anharmonicity, thermal expansion and the electrons' part.", "The k-points can move a metal's low modes far: in our tests a denser mesh raised one by half in one metal, and made a large imaginary one real in another.", "An instability that the Fermi surface causes between the calculated wavevectors could be missed, as could a weak one to a uniform strain.", "The Debye temperature is that of a Debye spectrum with the same mean frequency, and can lie far from the usual one, which rests on the sound waves.", "Wavevectors q are in the reciprocal axes of the conventional cell.", "The remaining notes are on the crystal's structure and ground state.", "r²SCAN puts Cu's and Ag's filled d levels too high, so such a compound's gap is typically 0.6 to 1.1 eV too narrow, and can close."], "caution": "Some of these results are doubtful; see the notes after them.", "values": {"has_imaginary_modes": false, "highest_frequency_cm-1": 388, "optical_frequencies_at_gamma_cm-1": [77, 78, 93, 103, 111, 112, 112, 114, 118, 136, 136, 163, 186, 199, 210, 211, 213, 214, 223, 225, 228, 232, 232, 238, 240, 266, 267, 274, 274, 283, 283, 309, 317, 331, 333, 340, 349, 369, 370], "frequencies_at_zone_boundary_cm-1": {"q = (0, 1/2, 1/2)": [55, 56, 75, 87, 91, 99, 102, 106, 109, 113, 122, 151, 152, 162, 164, 183, 187, 193, 195, 223, 224, 228, 228, 232, 238, 240, 252, 254, 260, 260, 289, 293, 306, 310, 319, 320, 329, 330, 332, 334, 356, 381], "q = (1/2, 0, 1/2)": [60, 63, 76, 80, 84, 102, 108, 110, 117, 122, 134, 143, 143, 155, 166, 178, 188, 212, 214, 217, 223, 226, 237, 240, 243, 245, 249, 250, 262, 264, 276, 283, 290, 306, 314, 321, 323, 333, 335, 346, 354, 388], "q = (0, 0, 1)": [67, 72, 84, 87, 88, 103, 104, 110, 110, 135, 137, 140, 143, 162, 171, 176, 182, 194, 207, 223, 229, 230, 237, 239, 244, 249, 254, 256, 256, 263, 272, 285, 314, 314, 315, 318, 320, 335, 343, 343, 350, 360], "q = (1/2, 1/2, 0)": [77, 77, 77, 77, 103, 103, 112, 112, 113, 113, 139, 139, 158, 158, 164, 164, 193, 193, 218, 218, 228, 228, 242, 242, 244, 244, 253, 253, 256, 256, 287, 287, 310, 310, 314, 314, 331, 331, 341, 341, 356, 356]}, "dispersion_cm-1": {"(ζ, 0, 0)": {"ζ = 0": [0, 0, 0, 77, 78, 93, 103, 111, 112, 112, 114, 118, 136, 136, 163, 186, 199, 210, 211, 213, 214, 223, 225, 228, 232, 232, 238, 240, 266, 267, 274, 274, 283, 283, 309, 317, 331, 333, 340, 349, 369, 370], "ζ = 1/2*": [58, 71, 76, 88, 89, 102, 108, 114, 117, 118, 127, 129, 139, 154, 177, 188, 192, 209, 216, 219, 228, 232, 232, 237, 240, 244, 246, 249, 261, 263, 272, 278, 298, 308, 309, 317, 320, 329, 345, 347, 359, 377], "ζ = 1": [67, 72, 84, 87, 88, 103, 104, 110, 110, 135, 137, 140, 143, 162, 171, 176, 182, 194, 207, 223, 229, 230, 237, 239, 244, 249, 254, 256, 256, 263, 272, 285, 314, 314, 315, 318, 320, 335, 343, 343, 350, 360]}, "(0, ζ, 0)": {"ζ = 0": [0, 0, 0, 77, 78, 93, 103, 111, 112, 112, 114, 118, 136, 136, 163, 186, 199, 210, 211, 213, 214, 223, 225, 228, 232, 232, 238, 240, 266, 267, 274, 274, 283, 283, 309, 317, 331, 333, 340, 349, 369, 370], "ζ = 1/2*": [53, 71, 83, 90, 91, 97, 102, 103, 105, 113, 119, 142, 151, 161, 168, 179, 194, 198, 207, 222, 223, 224, 226, 239, 239, 243, 249, 250, 259, 260, 281, 293, 301, 306, 320, 322, 329, 330, 332, 341, 358, 373], "ζ = 1": [67, 72, 84, 87, 88, 103, 104, 110, 110, 135, 137, 140, 143, 162, 171, 176, 182, 194, 207, 223, 229, 230, 237, 239, 244, 249, 254, 256, 256, 263, 272, 285, 314, 314, 315, 318, 320, 335, 343, 343, 350, 360]}, "(0, 0, ζ)": {"ζ = 0": [0, 0, 0, 77, 78, 93, 103, 111, 112, 112, 114, 118, 136, 136, 163, 186, 199, 210, 211, 213, 214, 223, 225, 228, 232, 232, 238, 240, 266, 267, 274, 274, 283, 283, 309, 317, 331, 333, 340, 349, 369, 370], "ζ = 1/2*": [51, 51, 82, 84, 86, 92, 103, 104, 110, 115, 124, 126, 136, 155, 172, 189, 200, 202, 208, 221, 225, 231, 234, 237, 237, 240, 242, 249, 252, 263, 265, 275, 290, 306, 310, 322, 329, 332, 339, 350, 362, 371], "ζ = 1": [67, 72, 84, 87, 88, 103, 104, 110, 110, 135, 137, 140, 143, 162, 171, 176, 182, 194, 207, 223, 229, 230, 237, 239, 244, 249, 254, 256, 256, 263, 272, 285, 314, 314, 315, 318, 320, 335, 343, 343, 350, 360]}}, "density_of_states": {"bin_width_cm-1": 20, "percent_of_modes": [0, 0, 1, 5, 6, 12, 4, 4, 5, 5, 5, 11, 11, 4, 4, 7, 8, 4, 3, 0]}, "mean_frequency_cm-1": 213, "mean_frequency_by_element_cm-1": {"Cu": 120, "Sc": 213, "Zr": 153, "S": 252}, "debye_temperature_of_the_mean_frequency_K": 409, "widest_gap_cm-1": 0, "zero_point_energy_meV_per_atom": 39.7, "vibrational_free_energy_meV_per_atom": {"50 K": 39, "100 K": 37, "200 K": 22, "298 K": -2, "600 K": -119, "1000 K": -333}, "vibrational_entropy_J_per_K_mol_atoms": {"50 K": 2.2, "100 K": 8.1, "200 K": 19.7, "298 K": 28.3, "600 K": 44.8, "1000 K": 57.3}, "isochoric_heat_capacity_J_per_K_mol_atoms": {"50 K": 4.9, "100 K": 12.6, "200 K": 20.2, "298 K": 22.6, "600 K": 24.3, "1000 K": 24.7}, "isochoric_specific_heat_at_298_K_J_per_g_K": 0.482, "mean_on_site_force_constant_N_per_m": {"Cu": 61, "Sc": 139, "Zr": 162, "S": 130}, "rms_displacement_along_one_axis_at_298_K_Å": {"Cu": 0.105, "Sc": 0.088, "Zr": 0.087, "S": 0.085}, "rms_displacement_along_one_axis_at_0_K_Å": {"Cu": 0.05, "Sc": 0.047, "Zr": 0.04, "S": 0.05}, "rms_displacement_by_axis_at_298_K_Å": {"Cu": {"a": 0.102, "b": 0.109, "c": 0.105}, "Sc": {"a": 0.091, "b": 0.084, "c": 0.088}, "Zr": {"a": 0.081, "b": 0.094, "c": 0.086}, "S": {"a": 0.084, "b": 0.085, "c": 0.085}}}, "structure": {"cell": {"a": 7.38, "b": 7.361, "c": 10.428}, "sites": [["Cu", "4e", 0, 0.25, 0.6207], ["Sc", "4a", 0, 0, 0], ["Zr", "4c", 0.25, 0.25, 0.25], ["S", "8h", 0, 0.0054, 0.2487], ["S", "8i", 0.2435, 0.25, 0.0048]], "relaxed_in": "r²SCAN", "starting_structure": "a calculated one from the Alexandria database"}, "ground_state": {"method": "r²SCAN", "program": "dft", "energy_above_hull_meV_per_atom": 0, "magnetic_order": "none"}, "notes_on_the_results": {"notes": ["For the interpolation, each force constant is shared among its pair's periodic images, with weights that fall as the seventh power of their distance, and the shares are then adjusted to meet Born and Huang's conditions of rotational invariance and zero stress. That leaves the modes at the superlattice's own wavevectors as they were calculated.", "The zone's boundary is listed only where a wave doubles the cell. The softest mode there has 57% of its kinetic energy on Zr, 28% on S and 11% on Cu, and moves the atoms mostly along a. Zr moves furthest.", "The spectrum has no gap wider than 6 cm⁻¹.", "It's calculated as a metal, without LO–TO splitting, so if the real crystal has a gap, the top of each band of modes may be too low.", "The dispersion's lines are in the reciprocal axes of the conventional cell, and run from Γ up to the wave that doubles the primitive cell. A point with * is interpolated, which is least sure for the lowest branches, and can make a real mode imaginary, or an imaginary one real."]}, "run_times": {"this_property": ["r²SCAN single point (14 atoms, 128 k-points): 24 s on 4 vCPUs (AMD EPYC).", "r²SCAN single point, 65 runs: from 9 s (14 atoms, 128 k-points) to 69 s (28 atoms, 64 k-points) on 16 vCPUs (AMD EPYC), summing to 34 min.", "phonopy, phonon spectrum and thermal properties from given force constants (14 atoms): 2 s on 4 vCPUs (Intel Xeon).", "phonopy, phonon spectrum and thermal properties from given force constants (14 atoms): 3 s on 1 vCPU (Intel Xeon).", "phonopy, phonon density of states from given force constants (14 atoms): 1 s on 1 vCPU (Intel Xeon).", "phonopy, phonon dispersion from given force constants (14 atoms): 1 s on 1 vCPU (Intel Xeon).", "Together these used 9.2 vCPU-hours."]}}